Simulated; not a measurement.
{"material": "amorphous SiO₂/largely crystalline HfO₂ with an oxide layer of 75% Zr and 25% La", "family": "dipole layers between amorphous silica and largely crystalline hafnia", "design": {"dopant": "La", "codopant": "Zr", "share": 75}, "added_cations_1e14_per_cm2": {"La": 1.81, "Zr": 5.44}, "method": "Learned potentials made this structure. NEP89 quenched the two films, and PET-MAD relaxed them, and then, with every mass set to 25 u, melted the middle of the stack at 5000 K, held it at 3200 K for 4.5 ps, cooled it to 1400 K in 9 ps and then to 100 K, and relaxed it. r²SCAN at 500 eV (PAW, Γ point, dipole correction) then relaxed it for up to 12 steps, towards 0.12 eV/Å. Atoms tagged 0 stayed where the potentials put them, and those tagged 2 moved as one body. The undoped stacks' and crystalline oxides' values were calculated beforehand in the DFT code, with the same PAW files. A threshold shift is the vacuum step of a blank, which is the same stack with a layer of HfO₂, less this stack's.", "check_against_measurements": "This method missed its check: for six elements, differences between mean shifts were 0.32 V off, where 0.25 was allowed and predicting no change gives 0.44. That supports a large change's direction, and not its size. The other quantities are unchecked. No measured shift was compared for Zr.", "limits": "There is no silicon channel, gate metal or fixed charge, and the layer was put at the interface by hand. The potentials have no explicit long-range electrostatics. PET-MAD's energies favour large dipoles more than r²SCAN's do, so it probably exaggerates differences between layers. The slab's free faces can set its gap. The melt's height is fixed by an assumed volume for each oxide, which the added thickness mostly repeats.", "note": "This is one small glass. Its step scatters from glass to glass by 0.6 to 1.2 V, depending on the layer, so only the mean of many is a prediction. A state's shares are as the DFT code divides it among the atoms, and another division would give other shares.", "zero_of_the_shifts": "The blank only adds HfO₂ to HfO₂, which should shift nothing, yet its vacuum step lies 0.26 ± 0.05 V from that of the stack with no layer, for an unknown cause. So the zero of these shifts is unsure by about that much, and those from the blank were mostly more negative than the measured ones. This layer's mean shift is negative from the blank and positive from the stack with no layer, so the calculation doesn't show which way it moves a threshold.", "threshold_shift_of_all_cells_V": {"mean": -0.254, "standard_error": 0.067, "cells": 128, "mean_from_the_stack_with_no_layer": 0.01}, "r2SCAN": {"vacuum_step_hafnia_less_silica_eV": -0.944, "slab_gap_eV": 4.342, "highest_filled_state_shares": {"O": 0.96, "Si": 0.0, "Hf": 0.02, "La": 0.0, "Zr": 0.01}, "lowest_empty_state_shares": {"O": 0.38, "Si": 0.0, "Hf": 0.37, "La": 0.01, "Zr": 0.24}, "threshold_shift_V": -0.581, "largest_force_left_eV_per_angstrom": 0.528, "dopants": {"La": {"effective_coordination_number": 5.97, "oxygen_bond_angstrom": 2.445, "share_of_its_oxygens_on_Si": 0.42, "share_of_its_oxygens_on_Hf": 0.5}, "Zr": {"effective_coordination_number": 4.89, "oxygen_bond_angstrom": 2.065, "share_of_its_oxygens_on_Si": 0.46, "share_of_its_oxygens_on_Hf": 0.5}}, "Si_O_Si_bridges": 40, "oxygens_on_one_Si": 16, "O_O_bonds": 0}, "structure_from_the_learned_potentials": {"cell_angstrom": [10.5, 10.5, 29.0], "elements": "O Si Si O O O Si O O O O Si O Si Si O Si Si O O O Si Si O O O O O O O O O Si O O O Si Si O O O Si O O O O Si O Si O Si O O O O Si O O Si Si O O Si Si O O Si O Si O O O Hf O O Hf O O Hf O O O Hf Hf Hf O O Hf O O Hf O O Hf O O O Hf O O O O O O Hf Hf O O O O O O O O O O O Hf Hf O O O O O O Hf Hf O O Hf O O Hf Hf Hf O O O O Hf O Hf Hf Hf O La O Zr O Zr O O Zr O Zr O O O O La O O O O O Zr Zr", "tags": "11011110011110101111101110110111100101000000001100000110011111001001000012212211222112212211122211111112211121121222122111212212221122222111122111111111111111111111111", "positions_angstrom": [[1.64, 2.466, 9.218], [1.659, 8.016, 9.27], [0.545, 3.571, 8.68], [0.28, 2.73, 12.1], [0.01, 4.55, 9.82], [8.165, 2.917, 11.813], [3.855, 2.93, 15.006], [4.433, 6.752, 5.093], [5.133, 9.379, 5.589], [7.707, 9.451, 9.831], [4.841, 5.472, 9.376], [10.081, 5.995, 10.543], [9.167, 0.872, 13.078], [8.955, 9.348, 6.729], [6.444, 9.135, 10.792], [5.259, 4.156, 5.149], [2.445, 0.517, 16.534], [6.686, 8.664, 13.732], [2.886, 0.996, 11.083], [4.43, 2.118, 9.424], [8.699, 5.54, 11.62], [8.358, 6.497, 7.983], [3.453, 10.001, 11.037], [9.109, 3.496, 18.305], [3.336, 6.258, 12.839], [4.256, 7.725, 7.53], [8.883, 6.505, 9.466], [9.216, 2.741, 15.715], [6.817, 6.023, 7.907], [3.628, 4.19, 15.989], [3.477, 9.73, 16.623], [6.821, 9.474, 12.302], [5.567, 0.998, 9.144], [9.848, 2.943, 7.705], [9.446, 10.3, 7.943], [3.649, 9.251, 12.418], [4.066, 5.213, 5.527], [2.953, 2.382, 10.207], [5.896, 3.523, 7.559], [5.955, 1.586, 5.634], [10.474, 4.151, 5.416], [6.244, 3.152, 6.013], [1.408, 8.662, 7.766], [2.59, 8.597, 5.526], [10.284, 9.016, 5.804], [8.441, 7.936, 7.303], [7.612, 4.351, 11.319], [9.461, 1.027, 10.395], [6.064, 0.06, 6.247], [7.864, 3.404, 5.827], [1.165, 8.214, 6.233], [2.559, 4.74, 5.079], [1.379, 4.453, 7.582], [7.168, 1.303, 9.211], [2.951, 3.699, 11.113], [1.242, 4.994, 6.031], [0.971, 6.608, 6.062], [2.577, 6.658, 9.176], [9.43, 1.859, 11.853], [8.522, 0.294, 9.298], [5.154, 10.273, 10.339], [7.132, 4.196, 9.764], [9.262, 3.897, 6.491], [3.867, 6.323, 8.32], [2.587, 9.147, 9.993], [5.434, 0.229, 7.747], [4.122, 8.143, 5.932], [0.427, 7.481, 10.138], [6.134, 4.733, 8.62], [9.126, 5.378, 7.133], [7.634, 10.082, 6.09], [3.843, 5.244, 7.126], [0.313, 2.319, 18.565], [5.514, 7.689, 22.104], [5.512, 10.412, 21.911], [9.567, 4.625, 16.571], [9.013, 7.688, 22.103], [7.265, 5.202, 23.866], [0.202, 7.514, 18.416], [6.73, 3.587, 17.033], [9.016, 10.412, 21.911], [0.262, 2.762, 23.915], [9.013, 3.909, 23.492], [2.069, 5.358, 16.2], [7.354, 2.24, 18.424], [3.762, 5.203, 23.866], [9.011, 2.438, 22.103], [3.726, 7.879, 17.752], [3.762, 8.011, 23.918], [7.263, 2.761, 23.921], [9.01, 10.103, 19.767], [9.118, 1.001, 18.259], [0.167, 6.45, 16.566], [9.014, 9.158, 23.494], [0.264, 8.01, 23.917], [0.264, 10.453, 23.868], [1.814, 8.678, 18.174], [2.188, 4.984, 19.809], [6.247, 4.695, 12.128], [0.969, 3.84, 17.216], [7.298, 6.341, 20.233], [7.146, 9.061, 19.864], [5.372, 6.475, 18.292], [0.262, 5.203, 23.866], [2.014, 3.908, 23.492], [8.91, 4.907, 19.818], [3.739, 6.284, 20.378], [5.786, 8.865, 17.494], [7.263, 10.451, 23.868], [3.672, 1.516, 15.942], [7.059, 3.806, 19.751], [9.015, 5.162, 21.908], [1.936, 0.973, 18.066], [2.014, 10.411, 21.911], [5.514, 5.163, 21.91], [5.514, 2.438, 22.105], [5.683, 1.038, 18.197], [5.514, 3.909, 23.493], [7.263, 6.574, 22.392], [9.001, 8.635, 18.138], [3.219, 7.12, 15.844], [3.782, 3.894, 19.445], [2.014, 2.437, 22.103], [0.538, 5.795, 11.95], [3.763, 2.762, 23.918], [3.763, 1.322, 22.394], [5.343, 5.068, 19.774], [7.264, 8.01, 23.92], [2.012, 5.162, 21.909], [2.013, 9.158, 23.493], [0.369, 1.066, 20.212], [3.902, 9.031, 19.489], [0.262, 6.573, 22.391], [5.514, 9.159, 23.494], [0.262, 1.322, 22.393], [2.013, 7.689, 22.101], [3.763, 10.452, 23.869], [7.156, 1.104, 15.918], [3.714, 0.908, 20.326], [2.05, 10.133, 19.758], [0.154, 6.306, 20.071], [7.262, 1.323, 22.394], [3.763, 6.574, 22.392], [5.412, 10.362, 19.816], [5.936, 7.249, 13.361], [9.398, 0.31, 15.179], [1.147, 8.098, 13.931], [2.996, 7.942, 13.912], [1.162, 0.397, 15.634], [5.09, 6.253, 11.882], [5.605, 9.453, 14.652], [0.932, 4.99, 14.544], [7.229, 3.212, 15.229], [0.228, 9.054, 20.002], [7.184, 7.569, 18.505], [8.159, 8.546, 14.383], [8.294, 5.076, 15.081], [5.382, 2.825, 14.505], [0.487, 3.766, 19.932], [9.777, 6.671, 13.829], [2.301, 6.184, 18.159], [8.691, 5.996, 18.108], [7.311, 1.09, 20.239], [2.763, 2.982, 13.845], [5.735, 7.719, 10.616], [1.592, 4.102, 12.632], [5.486, 0.053, 16.303]]}, "structure_after_r2SCAN": {"cell_angstrom": [10.5, 10.5, 29.0], "elements": "O Si Si O O O Si O O O O Si O Si Si O Si Si O O O Si Si O O O O O O O O O Si O O O Si Si O O O Si O O O O Si O Si O Si O O O O Si O O Si Si O O Si Si O O Si O Si O O O Hf O O Hf O O Hf O O O Hf Hf Hf O O Hf O O Hf O O Hf O O O Hf O O O O O O Hf Hf O O O O O O O O O O O Hf Hf O O O O O O Hf Hf O O Hf O O Hf Hf Hf O O O O Hf O Hf Hf Hf O La O Zr O Zr O O Zr O Zr O O O O La O O O O O Zr Zr", "tags": "11011110011110101111101110110111100101000000001100000110011111001001000012212211222112212211122211111112211121121222122111212212221122222111122111111111111111111111111", "positions_angstrom": [[1.615, 2.423, 9.147], [1.668, 8.015, 9.269], [0.545, 3.571, 8.68], [0.249, 2.53, 12.081], [-0.038, 4.511, 9.807], [8.14, 2.956, 11.872], [4.037, 2.756, 14.727], [4.433, 6.752, 5.093], [5.133, 9.379, 5.589], [7.622, 9.413, 9.657], [4.841, 5.461, 9.369], [10.091, 5.981, 10.506], [8.806, 1.051, 13.267], [8.955, 9.348, 6.729], [6.403, 9.114, 10.673], [5.259, 4.156, 5.149], [2.443, 0.323, 16.141], [6.835, 8.581, 13.546], [2.883, 1.033, 10.979], [4.447, 2.143, 9.335], [8.707, 5.551, 11.578], [8.358, 6.497, 7.983], [3.464, 10.046, 11.003], [9.203, 3.262, 18.082], [3.383, 6.46, 12.705], [4.256, 7.725, 7.53], [8.899, 6.526, 9.453], [9.516, 2.445, 15.511], [6.817, 6.023, 7.907], [3.83, 4.055, 15.655], [3.494, 9.54, 16.052], [6.93, 9.432, 12.139], [5.584, 1.02, 9.12], [9.848, 2.943, 7.705], [9.446, 10.3, 7.943], [3.696, 9.411, 12.43], [4.066, 5.213, 5.527], [2.967, 2.391, 10.078], [5.896, 3.523, 7.559], [5.955, 1.586, 5.634], [10.474, 4.151, 5.416], [6.244, 3.152, 6.013], [1.408, 8.662, 7.766], [2.59, 8.597, 5.526], [10.284, 9.016, 5.804], [8.441, 7.936, 7.303], [7.594, 4.386, 11.317], [9.337, 0.877, 10.526], [6.064, 0.06, 6.247], [7.864, 3.404, 5.827], [1.165, 8.214, 6.233], [2.559, 4.74, 5.079], [1.379, 4.453, 7.582], [7.184, 1.325, 9.19], [2.954, 3.752, 10.908], [1.242, 4.994, 6.031], [0.971, 6.608, 6.062], [2.568, 6.647, 9.158], [9.322, 1.794, 11.917], [8.489, 0.259, 9.28], [5.155, 10.311, 10.308], [7.146, 4.198, 9.755], [9.262, 3.897, 6.491], [3.867, 6.323, 8.32], [2.608, 9.125, 10.008], [5.434, 0.229, 7.747], [4.122, 8.143, 5.932], [0.435, 7.479, 10.139], [6.134, 4.733, 8.62], [9.126, 5.378, 7.133], [7.634, 10.082, 6.09], [3.843, 5.244, 7.126], [0.406, 2.139, 18.221], [5.531, 7.472, 21.67], [5.53, 10.196, 21.477], [9.518, 4.364, 16.275], [9.03, 7.472, 21.669], [7.282, 4.986, 23.432], [0.27, 7.31, 18.012], [7.31, 3.507, 16.404], [9.033, 10.195, 21.477], [0.28, 2.545, 23.482], [9.03, 3.693, 23.058], [2.2, 5.153, 15.93], [7.46, 2.035, 17.845], [3.78, 4.986, 23.432], [9.028, 2.221, 21.669], [3.783, 7.775, 17.406], [3.78, 7.794, 23.484], [7.28, 2.544, 23.487], [9.067, 9.913, 19.348], [9.249, 0.768, 17.805], [0.159, 6.208, 16.168], [9.032, 8.942, 23.06], [0.281, 7.794, 23.483], [0.281, 10.237, 23.434], [1.824, 8.562, 17.701], [2.162, 4.78, 19.384], [6.213, 4.645, 12.11], [1.065, 3.744, 16.999], [7.281, 6.165, 19.818], [7.219, 8.865, 19.505], [5.402, 6.382, 17.87], [0.279, 4.987, 23.432], [2.031, 3.692, 23.058], [8.819, 4.737, 19.42], [3.744, 6.092, 19.95], [5.725, 8.95, 17.312], [7.28, 10.235, 23.434], [3.605, 1.407, 15.662], [6.994, 3.652, 19.17], [9.032, 4.946, 21.474], [1.968, 0.747, 17.668], [2.031, 10.195, 21.477], [5.531, 4.946, 21.476], [5.531, 2.221, 21.671], [5.624, 1.071, 17.802], [5.531, 3.693, 23.059], [7.28, 6.357, 21.958], [9.041, 8.479, 17.665], [3.304, 6.917, 15.576], [3.777, 3.746, 18.929], [2.031, 2.221, 21.669], [0.601, 5.696, 11.849], [3.781, 2.545, 23.484], [3.78, 1.106, 21.96], [5.319, 4.9, 19.324], [7.281, 7.794, 23.486], [2.03, 4.946, 21.475], [2.031, 8.942, 23.059], [0.366, 0.804, 19.81], [3.873, 8.85, 19.165], [0.28, 6.356, 21.957], [5.531, 8.943, 23.06], [0.279, 1.106, 21.959], [2.03, 7.473, 21.667], [3.78, 10.236, 23.435], [7.377, 0.914, 15.888], [3.741, 0.722, 19.882], [2.079, 9.92, 19.365], [0.159, 6.05, 19.631], [7.28, 1.107, 21.96], [3.78, 6.357, 21.958], [5.456, 10.222, 19.323], [6.116, 7.179, 13.178], [9.499, -0.095, 15.242], [1.139, 8.148, 13.887], [2.995, 8.073, 13.881], [1.21, 0.245, 15.187], [5.08, 6.249, 11.781], [5.817, 9.396, 14.491], [1.167, 4.792, 14.271], [7.687, 2.784, 14.58], [0.254, 8.786, 19.588], [7.201, 7.455, 18.12], [8.306, 8.429, 14.192], [8.609, 4.671, 14.505], [5.583, 2.207, 14.49], [0.632, 3.455, 19.655], [9.918, 6.561, 13.722], [2.268, 6.11, 17.819], [8.675, 5.827, 17.719], [7.372, 0.892, 19.737], [3.076, 2.886, 13.467], [5.628, 7.745, 10.499], [1.607, 3.934, 12.469], [5.468, 0.217, 15.909]]}, "run_times": ["melt and quench of 2 cells with the learned potential PET-MAD, 64 runs (167 atoms): 2,457 to 5,868 s each on 4 vCPUs (AMD EPYC, Intel Xeon).", "r²SCAN relaxation, 128 runs (167 atoms): 83 to 925 s each on 16 vCPUs (AMD EPYC, Intel Xeon).", "HSE06 single point, 4 runs (167 atoms): 431 to 597 s each on 16 vCPUs (AMD EPYC)."]}